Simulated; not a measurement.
{"formula": "Cu3Ga3Te4Se2", "space_group": "C2", "property": "point defect", "of": {"defect": "Se on Te's site", "site": ["Te", "4c", 0.0811, 0.7529, 0.0913]}, "method": {"name": "HSE06 supercell at one k-point, with the atoms held where r²SCAN+rVV10 left them after a search in PBEsol, and corrected for its size", "program": "VASP 6.6.1, with our DFT code for the band gap and the permittivities, and pydefect 0.10.1 for the correction", "known_error": "This sort of defect wasn't checked systematically, but donors' levels deeper than 0.1 eV were 0.3 eV from measured ones on average, and anion vacancies' 0.5 eV."}, "notes": ["Charges from +2 to −2 were calculated, in a supercell of 96 atoms whose images lie 11.7 Å apart. There, at one mean-value k-point, away from Γ, VASP relaxed 17 defect structures with PBEsol, and then, with r²SCAN+rVV10, the best at each charge that the defect held. A relaxation stops, often at its first step in the second functional, once it is predicted to gain under 4 meV more in the first or 8 meV in the second, and that gain is counted. One that runs out of steps may have up to 50 meV left. The size correction (after Kumagai and Oba) uses a static permittivity of 12.6 to 13.5 by axis. Of three sites it is on the one that is lowest at a charge of 0, by 0.00 and 0.08 eV in PBEsol. Its other charges were started only there, and on another site its levels may differ. Of the four sites that Te has, only three were calculated.", "An electron that might trap itself beside it wasn't sought. Only the nearest neighbours are listed, so longer bonds may be left out.", "The remaining notes are on the crystal's structure and ground state.", "r²SCAN+rVV10 puts Cu's and Ag's filled d levels too high, so such a compound's gap is typically 0.6 to 1.1 eV too narrow, and can close.", "With spin–orbit coupling a gap in r²SCAN+rVV10 is usually too narrow, so it needn't be nearer the real one than the gap without."], "caution": "The crystal's structure or ground state is in some doubt; see the notes after the results.", "structure": {"cell": {"a": 35.382, "b": 5.875, "c": 5.86, "beta": 99.27}, "sites": [["Cu", "4c", 0.0363, 0, 0.2854], ["Cu", "4c", 0.1253, 0.5145, 0.3844], ["Cu", "4c", 0.2057, 0.5201, 0.9399], ["Ga", "4c", 0.0385, 0.498, 0.7887], ["Ga", "4c", 0.1246, 0.9961, 0.865], ["Ga", "4c", 0.2066, 0.9907, 0.4686], ["Te", "4c", 0.0812, 0.2501, 0.5629], ["Te", "4c", 0.0811, 0.7529, 0.0913], ["Te", "4c", 0.1663, 0.2633, 0.1652], ["Te", "4c", 0.2499, 0.2538, 0.7637], ["Se", "2a", 0, 0.2501, 0], ["Se", "2b", 0, 0.7478, 0.5], ["Se", "4c", 0.1649, 0.7494, 0.6637]], "relaxed_in": "r²SCAN+rVV10", "starting_structure": "a calculated one from the Materials Project"}, "values": {"host_band_gap_eV": 1.31, "stable_charges": [0], "transition_levels": []}, "ground_state": {"method": "r²SCAN+rVV10", "program": "our DFT code", "energy_above_hull_meV_per_atom": 17, "magnetic_order": "none"}, "notes_on_the_results": {"notes": ["VASP then ran HSE06 on one of the defect's structures and on the perfect cell, with the atoms held. Those are the states that were stable in r²SCAN or might become so, and the hybrid hasn't tested any other charge. The valence-band top is the perfect cell's highest level, moved by r²SCAN's step from its k-point to the true top, and the gap of 1.3 eV is HSE06's by our DFT code. These values leave out spin–orbit coupling, which narrows the ground state's gap by 0.13 eV.", "The defect is neutral at every Fermi level, with no level found in the gap. No positive state was found to be stable in the gap. No negative state was found to be stable in the gap.", "Counting from the valence-band top, the study from r²SCAN+rVV10's energies, in the same gap, has no level in the gap.", "At a charge of 0, it has 2 Cu at 2.42 Å and 2 Ga at 2.46 Å, where Te had 2 Cu at 2.55 Å and 2 Ga at 2.61 Å.", "The remaining notes are on the crystal's structure and ground state.", "The ground state's band edges weren't searched for again with spin–orbit coupling, so its gap with that may be too wide."]}, "run_times": {"this_property": ["Our DFT code, r²SCAN single point (24 atoms, 20 k-points): 29 s on 4 vCPUs (AMD EPYC 9R45).", "Our DFT code, r²SCAN single point (24 atoms, 80 k-points): 26 s on 16 vCPUs (AMD EPYC).", "Our DFT code, r²SCAN single point with band energies, 3 runs (24 atoms): from 54 s (35 k-points, bands at 4 k-points) to 5.1 min (42 k-points, bands at 62 k-points) on 4 vCPUs (Intel Xeon), summing to 7.1 min.", "Our DFT code, HSE06 single point with band energies (24 atoms, 25 k-points, bands at 1 k-point): 7.7 min on 32 vCPUs (Intel Xeon).", "Our DFT code, r²SCAN DFPT Γ-point phonons, permittivity and Born charges with their ground state (24 atoms, 80 k-points, further k-points of its own for the field's response): 12 min on 16 vCPUs (AMD EPYC).", "pydefect, finite-size charge corrections, 12 runs: 2 to 4 s each on 4 vCPUs (Intel Xeon), summing to 31 s.", "Its runs, timed or not, include those on the perfect crystal, and the semilocal search for the defect's structures."]}}